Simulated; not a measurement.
{"material": "amorphous Al₅₅B₄₅ oxide", "nominal_atomic_percent": {"Al": 22.0, "B": 18.0, "O": 60.0}, "how_its_cells_were_made": "The learned potential PET-MAD-S 1.6 cooled 6 melts of about 100 atoms (starting temperature 3300 to 3600 K) at 92 to 98 K/ps, with its pressure corrected to DFT's, to 45% of their starting temperature, and then to 300 K in a few ps. VASP, in r²SCAN+rVV10 without spin, then relaxed each glass's atoms and volume at 0 K. Springs kept the hot anions from pairing. So fast a quench leaves more disorder than a real glass has, and the composition may really crystallise or unmix.", "cell": "Number 4 of 6. One cell's values scatter about the glass's.", "atoms_in_the_cell": {"Al": 22, "B": 18, "O": 60}, "structure": {"method": "A learned potential's quench, last relaxed in r²SCAN+rVV10 by our DFT code.", "cubic_cell_side_angstrom": 10.334, "positions_angstrom": {"Al": [[4.26, 1.71, 0.36], [9.42, 7.91, 6.38], [1.89, 9.46, 7.94], [3.93, 1.54, 7.85], [0.64, 5.75, 4.94], [3.97, 2.78, 4.84], [1.64, 10.05, 0.6], [6.77, 7.87, 6.87], [0.25, 7.82, 9.14], [9.47, 6.98, 2.93], [2.32, 4.18, 7.15], [4.41, 6.25, 8.59], [7.8, 0.03, 5.11], [6.23, 5.88, 3.74], [5.34, 9.7, 8.76], [9.76, 3.51, 6.43], [8.5, 9.7, 2.52], [6.48, 4.92, 0.33], [6.93, 1.68, 0.25], [7.29, 5.26, 6.93], [3.94, 7.39, 3.22], [8.83, 3.22, 9.11]], "B": [[1.73, 2.36, 3.41], [9.15, 0.79, 0.33], [5.58, 3.39, 2.43], [6.4, 8.23, 3.85], [2.31, 3.9, 1.33], [5.88, 1.32, 6.48], [9.93, 1.53, 4.27], [1.04, 1.85, 7.84], [2.63, 9.11, 4.93], [1.02, 9.17, 3.16], [8.25, 5.01, 4.46], [3.89, 8.31, 6.86], [3.43, 5.51, 5.0], [1.7, 5.94, 2.15], [6.34, 7.56, 9.56], [10.0, 5.5, 10.29], [8.78, 7.59, 0.68], [3.92, 4.0, 9.54]], "O": [[8.99, 0.55, 3.92], [0.85, 4.66, 6.39], [5.11, 3.17, 3.65], [0.66, 5.95, 3.08], [8.1, 0.62, 1.3], [4.96, 7.72, 9.61], [8.56, 1.48, 9.61], [1.6, 5.03, 1.11], [9.42, 4.52, 4.88], [1.62, 8.84, 9.62], [0.91, 0.55, 7.9], [8.09, 5.84, 3.37], [2.82, 9.15, 6.31], [0.42, 8.29, 7.44], [3.49, 4.31, 5.72], [4.62, 1.93, 6.22], [8.23, 6.74, 7.01], [8.14, 8.05, 1.82], [6.82, 1.34, 5.55], [2.5, 1.98, 4.45], [10.05, 8.76, 2.9], [3.25, 3.49, 0.44], [3.7, 8.76, 4.2], [5.59, 2.4, 1.46], [4.44, 2.7, 9.09], [2.31, 2.42, 7.5], [9.59, 4.24, 10.3], [9.17, 8.35, 9.99], [3.58, 10.24, 8.39], [8.12, 9.13, 6.27], [6.85, 8.54, 8.7], [4.91, 5.0, 9.89], [3.39, 7.27, 7.53], [0.45, 1.91, 3.27], [7.05, 9.43, 3.71], [2.83, 0.9, 0.6], [5.71, 7.54, 2.83], [5.17, 8.75, 6.83], [5.87, 0.82, 7.72], [5.84, 6.09, 7.46], [6.52, 7.44, 4.95], [1.87, 9.3, 2.16], [7.19, 3.43, 10.03], [0.04, 0.44, 0.59], [5.61, 0.53, 10.18], [1.36, 9.36, 4.49], [0.04, 2.78, 8.03], [2.34, 6.28, 5.01], [0.31, 6.11, 9.29], [4.47, 5.88, 4.19], [7.04, 6.54, 10.16], [9.86, 2.01, 5.52], [7.04, 4.84, 5.13], [2.79, 6.7, 2.18], [6.09, 4.67, 2.14], [9.49, 6.39, 1.04], [8.3, 3.92, 7.47], [9.87, 7.14, 4.89], [3.18, 4.79, 8.53], [2.26, 3.28, 2.54]]}}, "density": {"method": "The volume that VASP's r²SCAN+rVV10 gave after the learned potential's quench.", "known_error": "It was 4% from the measured density (root mean square) in 45 oxide glasses and dense films.", "g_per_cm3": 2.63}, "thermal_conductivity": {"method": "Calculated by the harmonic theory of Allen and Feldman, in r²SCAN+rVV10 without spin, by our plane-wave PAW DFT code. That relaxed the cell's atoms again at its volume, to 0.003 eV/Å, and found its force constants by perturbation theory, at 500 eV and Γ. They were interpolated to 4×4×4 wavevectors, with the long-ranged forces of the Born charges. A mode's diffusivity sums its couplings to the others by the heat flux, and we gave that sum's delta function a Gaussian's standard deviation of 1.7 meV, which is four spacings of the lower half of the modes. The modes have Bose–Einstein statistics, and the structure is frozen at every temperature. Anharmonicity, the long free paths of sound waves, any electrons' heat and a film's interfaces are left out.", "known_error": "It usually reads low, and it failed its check on films. For about 55 bulk oxide glasses at room temperature, it gave a median 0.8 of the measured value, and 0.65 to 1.1 for eight in ten. About a quarter of those were measured as diffusivities, which we multiplied by our own heat capacities. For 19 oxide and nitride films the median was 0.8 too, but that range was 0.5 to 1.6, and it predicted the changes between one laboratory's films no better than assuming none. In–Zn and In–Ga–Zn oxides read 0.45 to 0.75, and no oxide of Hf or Zr could be checked. Other temperatures are nearly unchecked, and the cold values can be much lower still, as Si₃N₄'s was at 100 K.", "at_300_k_w_per_m_k": 0.998, "along_x_y_and_z_at_300_k_w_per_m_k": [1.1, 0.958, 0.94], "by_temperature_w_per_m_k": {"100 K": 0.442, "150 K": 0.649, "200 K": 0.802, "250 K": 0.915, "300 K": 0.998, "400 K": 1.11, "500 K": 1.17, "600 K": 1.22}}, "dielectric_response": {"method": "Perturbation theory in r²SCAN+rVV10 by our DFT code, on a shifted 2×2×2 mesh, with the ions' part from the harmonic modes at Γ. One soft mode can dominate that part in a cell.", "known_error": "These weren't themselves checked against measurements. In 356 oxide cells both constants were a median 2% above those of a method in VASP, whose static constant erred by about 25% against measured oxides. That one was 1.6 to 1.8 times too high for five of nine films with much La or Zr, and only 0.4 to 0.6 of the four highest measured constants, those of Nb₂O₅, SrTa₂O₆, LaLuO₃ and a bismuth borate.", "electronic_dielectric_constant": 2.52, "static_dielectric_constant": 6.04, "mean_born_charges_e": {"Al": 2.78, "B": 2.15, "O": -1.67}}, "run_times": ["r²SCAN+rVV10 relaxation, perturbation theory with a field and Allen–Feldman sums in our DFT code (100 atoms): 330 s on 16 vCPUs (AMD EPYC)."]}